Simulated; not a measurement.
{"formula": "Tl2Fe(SO4)2·6H2O", "space_group": "P2_1/c", "property": "infrared spectrum", "method": {"name": "r²SCAN+U (U = 2.5 eV on Fe), from the harmonic vibrations at Γ and the Born charges, with those charges from Berry phases, and with the electronic permittivity in HSE06", "program": "dft", "known_error": "In our tests of r²SCAN on 200 measured infrared and Raman lines of 41 crystals, half of the frequencies were within 1.6% and nine in ten within 7%, soft ones worst, but no intensity was compared with a measurement; none of those tests was on a magnet."}, "notes": ["In our tests HSE06's electronic permittivity was 5% below the measured one in MnO, and 7 to 25% below PBEsol+U's in four oxides.", "By symmetry, the optical modes are 45Ag + 45Bg, seen in Raman spectra alone; and 47Au + 46Bu, seen in infrared spectra alone.", "Only a few kinds of bond are examined in naming a mode's motion, so it may also stretch others.", "The lines are at their harmonic, transverse frequencies. Stability away from Γ wasn't calculated. Intensities are areas, averaged over directions and for a mole of the formula as it's written. A relative one has the largest as 100, and is null where symmetry forbids the line. Brackets give the direction of the field that is absorbed. Only the main shares of the kinetic energy are given.", "Harmonic stretches of bonds to H lie several per cent above the real ones.", "The values leave out spin–orbit coupling.", "The remaining notes are on the crystal's structure and ground state.", "In our tests on oxides, the gap in r²SCAN with a U missed measured ones by 0.5 eV on average, and was about as often too wide as too narrow.", "With spin–orbit coupling a gap in r²SCAN+U is usually too narrow, so it needn't be nearer the real one than the gap without.", "r²SCAN+U can choose the wrong magnetic order, or give one to a crystal that really has none."], "caution": "The crystal's structure or ground state is in some doubt; see the notes after the results.", "structure": {"cell": {"a": 6.247, "b": 12.364, "c": 9.183, "beta": 105.56}, "sites": [["Tl", "4e", 0.3465, 0.15, 0.6324], ["Fe", "2a", 0, 0, 0], ["H", "4e", 0.0089, 0.6904, 0.6515], ["H", "4e", 0.0759, 0.5997, 0.7759], ["H", "4e", 0.0992, 0.1264, 0.2523], ["H", "4e", 0.3264, 0.0957, 0.2184], ["H", "4e", 0.3255, 0.6463, 0.5258], ["H", "4e", 0.3386, 0.5625, 0.4008], ["S", "4e", 0.2661, 0.6341, 0.0928], ["O", "4e", 0.0197, 0.115, 0.8261], ["O", "4e", 0.0521, 0.673, 0.1159], ["O", "4e", 0.1714, 0.116, 0.1712], ["O", "4e", 0.226, 0.5671, 0.955], ["O", "4e", 0.3002, 0.5697, 0.4972], ["O", "4e", 0.3857, 0.5671, 0.2245], ["O", "4e", 0.4084, 0.7282, 0.0814]], "relaxed_in": "r²SCAN+U (U = 2.5 eV on Fe)", "starting_structure": "a calculated one from the Materials Project"}, "values": {"infrared_active_lines": 93, "strongest_line_cm-1": 3326, "its_intensity_km_per_mol": 4517, "total_intensity_km_per_mol": 29983, "highest_polar_longitudinal_frequency_cm-1": 3531, "lines": [{"frequency_cm-1": 27, "symmetry": "Ag", "relative_intensity": null, "raman_active": true, "kinetic_energy": "Tl 85%"}, {"frequency_cm-1": 28, "symmetry": "Au (∥ b)", "relative_intensity": 0, "raman_active": false, "kinetic_energy": "Tl 74%, O 16%"}, {"frequency_cm-1": 32, "symmetry": "Ag", "relative_intensity": null, "raman_active": true, "kinetic_energy": "Tl 92%"}, {"frequency_cm-1": 32, "symmetry": "Bg", "relative_intensity": null, "raman_active": true, "kinetic_energy": "Tl 95%"}, {"frequency_cm-1": 35, "symmetry": "Au (∥ b)", "relative_intensity": 0, "raman_active": false, "kinetic_energy": "Tl 78%"}, {"frequency_cm-1": 35, "symmetry": "Ag", "relative_intensity": null, "raman_active": true, "kinetic_energy": "Tl 94%"}, {"frequency_cm-1": 37, "symmetry": "Bu (⊥ b)", "relative_intensity": 0, "raman_active": false, "kinetic_energy": "Tl 83%"}, {"frequency_cm-1": 41, "symmetry": "Bg", "relative_intensity": null, "raman_active": true, "kinetic_energy": "Tl 91%"}, {"frequency_cm-1": 46, "symmetry": "Au (∥ b)", "relative_intensity": 0, "raman_active": false, "kinetic_energy": "O 59%"}, {"frequency_cm-1": 47, "symmetry": "Bg", "relative_intensity": null, "raman_active": true, "kinetic_energy": "Tl 96%"}, {"frequency_cm-1": 47, "symmetry": "Bu (⊥ b)", "relative_intensity": 0, "raman_active": false, "kinetic_energy": "O 39%, Tl 38%"}, {"frequency_cm-1": 51, "symmetry": "Au (∥ b)", "relative_intensity": 0, "raman_active": false, "kinetic_energy": "O 47%, Tl 28%"}, {"frequency_cm-1": 53, "symmetry": "Bu (⊥ b)", "relative_intensity": 1, "raman_active": false, "kinetic_energy": "Tl 43%, O 37%"}, {"frequency_cm-1": 62, "symmetry": "Bg", "relative_intensity": null, "raman_active": true, "kinetic_energy": "O 72%, S 22%", "motion": "shifts SO₄ groups"}, {"frequency_cm-1": 62, "symmetry": "Au (∥ b)", "relative_intensity": 1, "raman_active": false, "kinetic_energy": "Tl 41%, O 37%"}, {"frequency_cm-1": 68, "symmetry": "Ag", "relative_intensity": null, "raman_active": true, "kinetic_energy": "O 74%, S 22%", "motion": "shifts SO₄ groups"}, {"frequency_cm-1": 76, "symmetry": "Ag", "relative_intensity": null, "raman_active": true, "kinetic_energy": "O 65%, S 22%", "motion": "shifts SO₄ groups"}, {"frequency_cm-1": 76, "symmetry": "Au (∥ b)", "relative_intensity": 0, "raman_active": false, "kinetic_energy": "O 69%, Fe 21%"}, {"frequency_cm-1": 79, "symmetry": "Bu (⊥ b)", "relative_intensity": 0, "raman_active": false, "kinetic_energy": "O 58%, Tl 21%"}, {"frequency_cm-1": 79, "symmetry": "Ag", "relative_intensity": null, "raman_active": true, "kinetic_energy": "O 83%"}, {"frequency_cm-1": 83, "symmetry": "Bg", "relative_intensity": null, "raman_active": true, "kinetic_energy": "O 74%, S 20%", "motion": "shifts SO₄ groups"}, {"frequency_cm-1": 85, "symmetry": "Bu (⊥ b)", "relative_intensity": 0, "raman_active": false, "kinetic_energy": "O 63%, Fe 28%"}, {"frequency_cm-1": 89, "symmetry": "Bg", "relative_intensity": null, "raman_active": true, "kinetic_energy": "O 88%", "motion": "turns SO₄ groups"}, {"frequency_cm-1": 94, "symmetry": "Au (∥ b)", "relative_intensity": 0, "raman_active": false, "kinetic_energy": "O 70%, Fe 18%"}, {"frequency_cm-1": 101, "symmetry": "Bg", "relative_intensity": null, "raman_active": true, "kinetic_energy": "O 84%"}, {"frequency_cm-1": 106, "symmetry": "Ag", "relative_intensity": null, "raman_active": true, "kinetic_energy": "O 72%, S 24%", "motion": "shifts SO₄ groups"}, {"frequency_cm-1": 106, "symmetry": "Au (∥ b)", "relative_intensity": 0, "raman_active": false, "kinetic_energy": "O 77%"}, {"frequency_cm-1": 110, "symmetry": "Bu (⊥ b)", "relative_intensity": 0, "raman_active": false, "kinetic_energy": "O 81%"}, {"frequency_cm-1": 115, "symmetry": "Bu (⊥ b)", "relative_intensity": 2, "raman_active": false, "kinetic_energy": "O 61%, Fe 29%"}, {"frequency_cm-1": 116, "symmetry": "Bg", "relative_intensity": null, "raman_active": true, "kinetic_energy": "O 78%, S 17%"}, {"frequency_cm-1": 121, "symmetry": "Ag", "relative_intensity": null, "raman_active": true, "kinetic_energy": "O 94%"}, {"frequency_cm-1": 123, "symmetry": "Bu (⊥ b)", "relative_intensity": 0, "raman_active": false, "kinetic_energy": "O 86%"}, {"frequency_cm-1": 125, "symmetry": "Ag", "relative_intensity": null, "raman_active": true, "kinetic_energy": "O 94%", "motion": "turns SO₄ groups"}, {"frequency_cm-1": 128, "symmetry": "Bg", "relative_intensity": null, "raman_active": true, "kinetic_energy": "O 92%", "motion": "shifts H₂O groups"}, {"frequency_cm-1": 138, "symmetry": "Au (∥ b)", "relative_intensity": 2, "raman_active": false, "kinetic_energy": "O 65%, Fe 23%"}, {"frequency_cm-1": 141, "symmetry": "Bu (⊥ b)", "relative_intensity": 2, "raman_active": false, "kinetic_energy": "O 54%, Fe 31%"}, {"frequency_cm-1": 142, "symmetry": "Au (∥ b)", "relative_intensity": 0, "raman_active": false, "kinetic_energy": "O 59%, Fe 32%"}, {"frequency_cm-1": 144, "symmetry": "Ag", "relative_intensity": null, "raman_active": true, "kinetic_energy": "O 92%", "motion": "shifts H₂O groups"}, {"frequency_cm-1": 145, "symmetry": "Bu (⊥ b)", "relative_intensity": 2, "raman_active": false, "kinetic_energy": "O 61%, Fe 32%"}, {"frequency_cm-1": 148, "symmetry": "Au (∥ b)", "relative_intensity": 0, "raman_active": false, "kinetic_energy": "O 69%, Fe 24%"}, {"frequency_cm-1": 148, "symmetry": "Bg", "relative_intensity": null, "raman_active": true, "kinetic_energy": "O 92%", "motion": "shifts H₂O groups"}, {"frequency_cm-1": 164, "symmetry": "Au (∥ b)", "relative_intensity": 0, "raman_active": false, "kinetic_energy": "O 90%", "motion": "shifts H₂O groups"}, {"frequency_cm-1": 165, "symmetry": "Bg", "relative_intensity": null, "raman_active": true, "kinetic_energy": "O 89%", "motion": "shifts H₂O groups"}, {"frequency_cm-1": 166, "symmetry": "Bu (⊥ b)", "relative_intensity": 0, "raman_active": false, "kinetic_energy": "O 85%", "motion": "shifts H₂O groups"}, {"frequency_cm-1": 169, "symmetry": "Bg", "relative_intensity": null, "raman_active": true, "kinetic_energy": "O 94%", "motion": "shifts H₂O groups"}, {"frequency_cm-1": 171, "symmetry": "Ag", "relative_intensity": null, "raman_active": true, "kinetic_energy": "O 96%", "motion": "shifts H₂O groups"}, {"frequency_cm-1": 171, "symmetry": "Bu (⊥ b)", "relative_intensity": 0, "raman_active": false, "kinetic_energy": "O 80%", "motion": "shifts H₂O groups"}, {"frequency_cm-1": 174, "symmetry": "Au (∥ b)", "relative_intensity": 1, "raman_active": false, "kinetic_energy": "O 85%", "motion": "shifts H₂O groups"}, {"frequency_cm-1": 177, "symmetry": "Ag", "relative_intensity": null, "raman_active": true, "kinetic_energy": "O 87%", "motion": "shifts H₂O groups"}, {"frequency_cm-1": 190, "symmetry": "Au (∥ b)", "relative_intensity": 0, "raman_active": false, "kinetic_energy": "O 74%, Fe 19%"}, {"frequency_cm-1": 191, "symmetry": "Bu (⊥ b)", "relative_intensity": 0, "raman_active": false, "kinetic_energy": "O 88%", "motion": "shifts H₂O groups"}, {"frequency_cm-1": 210, "symmetry": "Ag", "relative_intensity": null, "raman_active": true, "kinetic_energy": "O 87%", "motion": "shifts H₂O groups"}, {"frequency_cm-1": 210, "symmetry": "Bg", "relative_intensity": null, "raman_active": true, "kinetic_energy": "O 87%", "motion": "shifts H₂O groups"}, {"frequency_cm-1": 220, "symmetry": "Au (∥ b)", "relative_intensity": 0, "raman_active": false, "kinetic_energy": "O 83%", "motion": "shifts H₂O groups"}, {"frequency_cm-1": 220, "symmetry": "Bu (⊥ b)", "relative_intensity": 2, "raman_active": false, "kinetic_energy": "O 79%", "motion": "shifts H₂O groups"}, {"frequency_cm-1": 230, "symmetry": "Ag", "relative_intensity": null, "raman_active": true, "kinetic_energy": "O 89%", "motion": "shifts H₂O groups"}, {"frequency_cm-1": 238, "symmetry": "Bu (⊥ b)", "relative_intensity": 0, "raman_active": false, "kinetic_energy": "O 84%", "motion": "shifts H₂O groups"}, {"frequency_cm-1": 247, "symmetry": "Bg", "relative_intensity": null, "raman_active": true, "kinetic_energy": "O 91%", "motion": "shifts H₂O groups"}, {"frequency_cm-1": 247, "symmetry": "Au (∥ b)", "relative_intensity": 0, "raman_active": false, "kinetic_energy": "O 87%", "motion": "shifts H₂O groups"}, {"frequency_cm-1": 256, "symmetry": "Bu (⊥ b)", "relative_intensity": 4, "raman_active": false, "kinetic_energy": "O 87%", "motion": "shifts H₂O groups"}, {"frequency_cm-1": 260, "symmetry": "Ag", "relative_intensity": null, "raman_active": true, "kinetic_energy": "O 90%", "motion": "shifts H₂O groups"}, {"frequency_cm-1": 261, "symmetry": "Au (∥ b)", "relative_intensity": 0, "raman_active": false, "kinetic_energy": "O 84%", "motion": "shifts H₂O groups"}, {"frequency_cm-1": 264, "symmetry": "Bg", "relative_intensity": null, "raman_active": true, "kinetic_energy": "O 86%", "motion": "shifts H₂O groups"}, {"frequency_cm-1": 297, "symmetry": "Ag", "relative_intensity": null, "raman_active": true, "kinetic_energy": "O 91%", "motion": "shifts H₂O groups"}, {"frequency_cm-1": 298, "symmetry": "Bg", "relative_intensity": null, "raman_active": true, "kinetic_energy": "O 89%", "motion": "shifts H₂O groups"}, {"frequency_cm-1": 314, "symmetry": "Ag", "relative_intensity": null, "raman_active": true, "kinetic_energy": "O 91%", "motion": "shifts H₂O groups"}, {"frequency_cm-1": 319, "symmetry": "Bg", "relative_intensity": null, "raman_active": true, "kinetic_energy": "O 92%", "motion": "shifts H₂O groups"}, {"frequency_cm-1": 338, "symmetry": "Au (∥ b)", "relative_intensity": 1, "raman_active": false, "kinetic_energy": "O 69%, Fe 25%", "motion": "shifts H₂O groups"}, {"frequency_cm-1": 343, "symmetry": "Bu (⊥ b)", "relative_intensity": 2, "raman_active": false, "kinetic_energy": "O 67%, Fe 25%", "motion": "shifts H₂O groups"}, {"frequency_cm-1": 349, "symmetry": "Bu (⊥ b)", "relative_intensity": 0, "raman_active": false, "kinetic_energy": "O 68%, Fe 26%", "motion": "shifts H₂O groups"}, {"frequency_cm-1": 350, "symmetry": "Au (∥ b)", "relative_intensity": 1, "raman_active": false, "kinetic_energy": "O 68%, Fe 26%", "motion": "shifts H₂O groups"}, {"frequency_cm-1": 396, "symmetry": "Bg", "relative_intensity": null, "raman_active": true, "kinetic_energy": "O 92%", "motion": "shifts H₂O groups"}, {"frequency_cm-1": 398, "symmetry": "Ag", "relative_intensity": null, "raman_active": true, "kinetic_energy": "O 92%", "motion": "shifts H₂O groups"}, {"frequency_cm-1": 421, "symmetry": "Bu (⊥ b)", "relative_intensity": 1, "raman_active": false, "kinetic_energy": "O 79%, Fe 17%", "motion": "stretches Fe–O"}, {"frequency_cm-1": 422, "symmetry": "Au (∥ b)", "relative_intensity": 0, "raman_active": false, "kinetic_energy": "O 72%, Fe 23%", "motion": "stretches Fe–O"}, {"frequency_cm-1": 426, "symmetry": "Au (∥ b)", "relative_intensity": 0, "raman_active": false, "kinetic_energy": "O 97%", "motion": "bends SO₄ groups"}, {"frequency_cm-1": 431, "symmetry": "Bg", "relative_intensity": null, "raman_active": true, "kinetic_energy": "O 99%", "motion": "bends SO₄ groups"}, {"frequency_cm-1": 432, "symmetry": "Bu (⊥ b)", "relative_intensity": 1, "raman_active": false, "kinetic_energy": "O 85%", "motion": "bends SO₄ groups"}, {"frequency_cm-1": 436, "symmetry": "Ag", "relative_intensity": null, "raman_active": true, "kinetic_energy": "O 98%", "motion": "bends SO₄ groups"}, {"frequency_cm-1": 453, "symmetry": "Ag", "relative_intensity": null, "raman_active": true, "kinetic_energy": "O 98%", "motion": "bends SO₄ groups"}, {"frequency_cm-1": 457, "symmetry": "Bu (⊥ b)", "relative_intensity": 0, "raman_active": false, "kinetic_energy": "O 96%", "motion": "bends SO₄ groups"}, {"frequency_cm-1": 466, "symmetry": "Au (∥ b)", "relative_intensity": 0, "raman_active": false, "kinetic_energy": "O 91%", "motion": "bends SO₄ groups"}, {"frequency_cm-1": 468, "symmetry": "Bg", "relative_intensity": null, "raman_active": true, "kinetic_energy": "O 97%", "motion": "bends SO₄ groups"}, {"frequency_cm-1": 566, "symmetry": "Bu (⊥ b)", "relative_intensity": 3, "raman_active": false, "kinetic_energy": "H 54%, O 34%"}, {"frequency_cm-1": 574, "symmetry": "Ag", "relative_intensity": null, "raman_active": true, "kinetic_energy": "H 87%", "motion": "turns H₂O groups"}, {"frequency_cm-1": 574, "symmetry": "Bg", "relative_intensity": null, "raman_active": true, "kinetic_energy": "H 92%", "motion": "turns H₂O groups"}, {"frequency_cm-1": 576, "symmetry": "Au (∥ b)", "relative_intensity": 0, "raman_active": false, "kinetic_energy": "H 52%, O 37%"}, {"frequency_cm-1": 582, "symmetry": "Ag", "relative_intensity": null, "raman_active": true, "kinetic_energy": "O 65%, S 20%, H 15%", "motion": "bends SO₄ groups"}, {"frequency_cm-1": 588, "symmetry": "Au (∥ b)", "relative_intensity": 0, "raman_active": false, "kinetic_energy": "H 58%, O 34%", "motion": "turns H₂O groups"}, {"frequency_cm-1": 589, "symmetry": "Bg", "relative_intensity": null, "raman_active": true, "kinetic_energy": "O 75%, S 20%", "motion": "bends SO₄ groups"}, {"frequency_cm-1": 593, "symmetry": "Bu (⊥ b)", "relative_intensity": 5, "raman_active": false, "kinetic_energy": "H 46%, O 43%"}, {"frequency_cm-1": 601, "symmetry": "Bg", "relative_intensity": null, "raman_active": true, "kinetic_energy": "O 70%, S 20%", "motion": "bends SO₄ groups"}, {"frequency_cm-1": 601, "symmetry": "Au (∥ b)", "relative_intensity": 2, "raman_active": false, "kinetic_energy": "O 51%, H 33%, S 16%", "motion": "bends SO₄ groups"}, {"frequency_cm-1": 601, "symmetry": "Bu (⊥ b)", "relative_intensity": 6, "raman_active": false, "kinetic_energy": "O 52%, H 33%, S 15%", "motion": "bends SO₄ groups"}, {"frequency_cm-1": 603, "symmetry": "Ag", "relative_intensity": null, "raman_active": true, "kinetic_energy": "O 69%, S 20%", "motion": "bends SO₄ groups"}, {"frequency_cm-1": 605, "symmetry": "Au (∥ b)", "relative_intensity": 0, "raman_active": false, "kinetic_energy": "O 64%, H 19%, S 17%", "motion": "bends SO₄ groups"}, {"frequency_cm-1": 610, "symmetry": "Bu (⊥ b)", "relative_intensity": 0, "raman_active": false, "kinetic_energy": "O 58%, H 25%, S 16%", "motion": "bends SO₄ groups"}, {"frequency_cm-1": 612, "symmetry": "Bg", "relative_intensity": null, "raman_active": true, "kinetic_energy": "O 64%, S 19%, H 18%", "motion": "bends SO₄ groups"}, {"frequency_cm-1": 617, "symmetry": "Ag", "relative_intensity": null, "raman_active": true, "kinetic_energy": "O 75%, S 21%", "motion": "bends SO₄ groups"}, {"frequency_cm-1": 623, "symmetry": "Au (∥ b)", "relative_intensity": 3, "raman_active": false, "kinetic_energy": "O 51%, H 36%", "motion": "bends SO₄ groups"}, {"frequency_cm-1": 628, "symmetry": "Bu (⊥ b)", "relative_intensity": 3, "raman_active": false, "kinetic_energy": "O 49%, H 40%", "motion": "bends SO₄ groups"}, {"frequency_cm-1": 639, "symmetry": "Ag", "relative_intensity": null, "raman_active": true, "kinetic_energy": "H 86%", "motion": "turns H₂O groups"}, {"frequency_cm-1": 640, "symmetry": "Bg", "relative_intensity": null, "raman_active": true, "kinetic_energy": "H 87%", "motion": "turns H₂O groups"}, {"frequency_cm-1": 653, "symmetry": "Ag", "relative_intensity": null, "raman_active": true, "kinetic_energy": "H 93%", "motion": "turns H₂O groups"}, {"frequency_cm-1": 661, "symmetry": "Bg", "relative_intensity": null, "raman_active": true, "kinetic_energy": "H 87%", "motion": "turns H₂O groups"}, {"frequency_cm-1": 669, "symmetry": "Au (∥ b)", "relative_intensity": 6, "raman_active": false, "kinetic_energy": "H 91%", "motion": "turns H₂O groups"}, {"frequency_cm-1": 676, "symmetry": "Bu (⊥ b)", "relative_intensity": 3, "raman_active": false, "kinetic_energy": "H 95%", "motion": "turns H₂O groups"}, {"frequency_cm-1": 741, "symmetry": "Ag", "relative_intensity": null, "raman_active": true, "kinetic_energy": "H 91%", "motion": "turns H₂O groups"}, {"frequency_cm-1": 748, "symmetry": "Bg", "relative_intensity": null, "raman_active": true, "kinetic_energy": "H 89%", "motion": "turns H₂O groups"}, {"frequency_cm-1": 750, "symmetry": "Bu (⊥ b)", "relative_intensity": 1, "raman_active": false, "kinetic_energy": "H 91%", "motion": "turns H₂O groups"}, {"frequency_cm-1": 754, "symmetry": "Au (∥ b)", "relative_intensity": 10, "raman_active": false, "kinetic_energy": "H 92%", "motion": "turns H₂O groups"}, {"frequency_cm-1": 793, "symmetry": "Bg", "relative_intensity": null, "raman_active": true, "kinetic_energy": "H 96%", "motion": "turns H₂O groups"}, {"frequency_cm-1": 794, "symmetry": "Au (∥ b)", "relative_intensity": 1, "raman_active": false, "kinetic_energy": "H 94%", "motion": "turns H₂O groups"}, {"frequency_cm-1": 796, "symmetry": "Bu (⊥ b)", "relative_intensity": 7, "raman_active": false, "kinetic_energy": "H 92%", "motion": "turns H₂O groups"}, {"frequency_cm-1": 802, "symmetry": "Ag", "relative_intensity": null, "raman_active": true, "kinetic_energy": "H 96%", "motion": "turns H₂O groups"}, {"frequency_cm-1": 803, "symmetry": "Au (∥ b)", "relative_intensity": 0, "raman_active": false, "kinetic_energy": "H 96%", "motion": "turns H₂O groups"}, {"frequency_cm-1": 811, "symmetry": "Bg", "relative_intensity": null, "raman_active": true, "kinetic_energy": "H 95%", "motion": "turns H₂O groups"}, {"frequency_cm-1": 813, "symmetry": "Ag", "relative_intensity": null, "raman_active": true, "kinetic_energy": "H 94%", "motion": "turns H₂O groups"}, {"frequency_cm-1": 814, "symmetry": "Bu (⊥ b)", "relative_intensity": 12, "raman_active": false, "kinetic_energy": "H 95%", "motion": "turns H₂O groups"}, {"frequency_cm-1": 847, "symmetry": "Bg", "relative_intensity": null, "raman_active": true, "kinetic_energy": "H 92%", "motion": "turns H₂O groups"}, {"frequency_cm-1": 853, "symmetry": "Ag", "relative_intensity": null, "raman_active": true, "kinetic_energy": "H 95%", "motion": "turns H₂O groups"}, {"frequency_cm-1": 859, "symmetry": "Au (∥ b)", "relative_intensity": 2, "raman_active": false, "kinetic_energy": "H 93%", "motion": "turns H₂O groups"}, {"frequency_cm-1": 860, "symmetry": "Bu (⊥ b)", "relative_intensity": 2, "raman_active": false, "kinetic_energy": "H 94%", "motion": "turns H₂O groups"}, {"frequency_cm-1": 866, "symmetry": "Ag", "relative_intensity": null, "raman_active": true, "kinetic_energy": "H 95%", "motion": "turns H₂O groups"}, {"frequency_cm-1": 868, "symmetry": "Bg", "relative_intensity": null, "raman_active": true, "kinetic_energy": "H 95%", "motion": "turns H₂O groups"}, {"frequency_cm-1": 872, "symmetry": "Bu (⊥ b)", "relative_intensity": 6, "raman_active": false, "kinetic_energy": "H 95%", "motion": "turns H₂O groups"}, {"frequency_cm-1": 877, "symmetry": "Au (∥ b)", "relative_intensity": 0, "raman_active": false, "kinetic_energy": "H 94%", "motion": "turns H₂O groups"}, {"frequency_cm-1": 879, "symmetry": "Ag", "relative_intensity": null, "raman_active": true, "kinetic_energy": "H 97%", "motion": "turns H₂O groups"}, {"frequency_cm-1": 897, "symmetry": "Bg", "relative_intensity": null, "raman_active": true, "kinetic_energy": "H 97%", "motion": "turns H₂O groups"}, {"frequency_cm-1": 900, "symmetry": "Au (∥ b)", "relative_intensity": 0, "raman_active": false, "kinetic_energy": "H 97%", "motion": "turns H₂O groups"}, {"frequency_cm-1": 904, "symmetry": "Bu (⊥ b)", "relative_intensity": 1, "raman_active": false, "kinetic_energy": "H 97%", "motion": "turns H₂O groups"}, {"frequency_cm-1": 972, "symmetry": "Au (∥ b)", "relative_intensity": 0, "raman_active": false, "kinetic_energy": "O 99%", "motion": "stretches S–O symmetrically"}, {"frequency_cm-1": 972, "symmetry": "Bu (⊥ b)", "relative_intensity": 1, "raman_active": false, "kinetic_energy": "O 99%", "motion": "stretches S–O symmetrically"}, {"frequency_cm-1": 973, "symmetry": "Ag", "relative_intensity": null, "raman_active": true, "kinetic_energy": "O 99%", "motion": "stretches S–O symmetrically"}, {"frequency_cm-1": 973, "symmetry": "Bg", "relative_intensity": null, "raman_active": true, "kinetic_energy": "O 99%", "motion": "stretches S–O symmetrically"}, {"frequency_cm-1": 1056, "symmetry": "Ag", "relative_intensity": null, "raman_active": true, "kinetic_energy": "O 54%, S 45%", "motion": "stretches S–O antisymmetrically"}, {"frequency_cm-1": 1061, "symmetry": "Bg", "relative_intensity": null, "raman_active": true, "kinetic_energy": "O 54%, S 45%", "motion": "stretches S–O antisymmetrically"}, {"frequency_cm-1": 1064, "symmetry": "Au (∥ b)", "relative_intensity": 5, "raman_active": false, "kinetic_energy": "O 53%, S 45%", "motion": "stretches S–O antisymmetrically"}, {"frequency_cm-1": 1067, "symmetry": "Bu (⊥ b)", "relative_intensity": 50, "raman_active": false, "kinetic_energy": "O 54%, S 45%", "motion": "stretches S–O antisymmetrically"}, {"frequency_cm-1": 1068, "symmetry": "Ag", "relative_intensity": null, "raman_active": true, "kinetic_energy": "O 55%, S 44%", "motion": "stretches S–O antisymmetrically"}, {"frequency_cm-1": 1082, "symmetry": "Bu (⊥ b)", "relative_intensity": 19, "raman_active": false, "kinetic_energy": "O 53%, S 45%", "motion": "stretches S–O antisymmetrically"}, {"frequency_cm-1": 1085, "symmetry": "Au (∥ b)", "relative_intensity": 31, "raman_active": false, "kinetic_energy": "O 54%, S 44%", "motion": "stretches S–O antisymmetrically"}, {"frequency_cm-1": 1087, "symmetry": "Bg", "relative_intensity": null, "raman_active": true, "kinetic_energy": "O 54%, S 44%", "motion": "stretches S–O antisymmetrically"}, {"frequency_cm-1": 1115, "symmetry": "Bu (⊥ b)", "relative_intensity": 16, "raman_active": false, "kinetic_energy": "O 55%, S 44%", "motion": "stretches S–O antisymmetrically"}, {"frequency_cm-1": 1115, "symmetry": "Ag", "relative_intensity": null, "raman_active": true, "kinetic_energy": "O 54%, S 45%", "motion": "stretches S–O antisymmetrically"}, {"frequency_cm-1": 1119, "symmetry": "Au (∥ b)", "relative_intensity": 6, "raman_active": false, "kinetic_energy": "O 55%, S 44%", "motion": "stretches S–O antisymmetrically"}, {"frequency_cm-1": 1136, "symmetry": "Bg", "relative_intensity": null, "raman_active": true, "kinetic_energy": "O 54%, S 45%", "motion": "stretches S–O antisymmetrically"}, {"frequency_cm-1": 1634, "symmetry": "Ag", "relative_intensity": null, "raman_active": true, "kinetic_energy": "H 94%", "motion": "bends H₂O groups"}, {"frequency_cm-1": 1636, "symmetry": "Au (∥ b)", "relative_intensity": 0, "raman_active": false, "kinetic_energy": "H 94%", "motion": "bends H₂O groups"}, {"frequency_cm-1": 1637, "symmetry": "Bu (⊥ b)", "relative_intensity": 3, "raman_active": false, "kinetic_energy": "H 94%", "motion": "bends H₂O groups"}, {"frequency_cm-1": 1637, "symmetry": "Bg", "relative_intensity": null, "raman_active": true, "kinetic_energy": "H 94%", "motion": "bends H₂O groups"}, {"frequency_cm-1": 1659, "symmetry": "Bg", "relative_intensity": null, "raman_active": true, "kinetic_energy": "H 94%", "motion": "bends H₂O groups"}, {"frequency_cm-1": 1660, "symmetry": "Bu (⊥ b)", "relative_intensity": 3, "raman_active": false, "kinetic_energy": "H 94%", "motion": "bends H₂O groups"}, {"frequency_cm-1": 1661, "symmetry": "Au (∥ b)", "relative_intensity": 2, "raman_active": false, "kinetic_energy": "H 94%", "motion": "bends H₂O groups"}, {"frequency_cm-1": 1662, "symmetry": "Ag", "relative_intensity": null, "raman_active": true, "kinetic_energy": "H 94%", "motion": "bends H₂O groups"}, {"frequency_cm-1": 1673, "symmetry": "Ag", "relative_intensity": null, "raman_active": true, "kinetic_energy": "H 94%", "motion": "bends H₂O groups"}, {"frequency_cm-1": 1677, "symmetry": "Bu (⊥ b)", "relative_intensity": 2, "raman_active": false, "kinetic_energy": "H 93%", "motion": "bends H₂O groups"}, {"frequency_cm-1": 1679, "symmetry": "Au (∥ b)", "relative_intensity": 1, "raman_active": false, "kinetic_energy": "H 93%", "motion": "bends H₂O groups"}, {"frequency_cm-1": 1679, "symmetry": "Bg", "relative_intensity": null, "raman_active": true, "kinetic_energy": "H 93%", "motion": "bends H₂O groups"}, {"frequency_cm-1": 3307, "symmetry": "Au (∥ b)", "relative_intensity": 55, "raman_active": false, "kinetic_energy": "H 94%", "motion": "stretches O–H"}, {"frequency_cm-1": 3307, "symmetry": "Ag", "relative_intensity": null, "raman_active": true, "kinetic_energy": "H 94%", "motion": "stretches O–H"}, {"frequency_cm-1": 3309, "symmetry": "Bu (⊥ b)", "relative_intensity": 4, "raman_active": false, "kinetic_energy": "H 94%", "motion": "stretches O–H"}, {"frequency_cm-1": 3324, "symmetry": "Bg", "relative_intensity": null, "raman_active": true, "kinetic_energy": "H 95%", "motion": "stretches O–H"}, {"frequency_cm-1": 3326, "symmetry": "Bu (⊥ b)", "relative_intensity": 100, "raman_active": false, "kinetic_energy": "H 94%", "motion": "stretches O–H"}, {"frequency_cm-1": 3329, "symmetry": "Au (∥ b)", "relative_intensity": 4, "raman_active": false, "kinetic_energy": "H 95%", "motion": "stretches O–H"}, {"frequency_cm-1": 3332, "symmetry": "Bg", "relative_intensity": null, "raman_active": true, "kinetic_energy": "H 93%", "motion": "stretches O–H"}, {"frequency_cm-1": 3334, "symmetry": "Ag", "relative_intensity": null, "raman_active": true, "kinetic_energy": "H 93%", "motion": "stretches O–H"}, {"frequency_cm-1": 3375, "symmetry": "Ag", "relative_intensity": null, "raman_active": true, "kinetic_energy": "H 95%", "motion": "stretches O–H"}, {"frequency_cm-1": 3376, "symmetry": "Bg", "relative_intensity": null, "raman_active": true, "kinetic_energy": "H 94%", "motion": "stretches O–H"}, {"frequency_cm-1": 3379, "symmetry": "Bu (⊥ b)", "relative_intensity": 52, "raman_active": false, "kinetic_energy": "H 94%", "motion": "stretches O–H"}, {"frequency_cm-1": 3381, "symmetry": "Au (∥ b)", "relative_intensity": 0, "raman_active": false, "kinetic_energy": "H 94%", "motion": "stretches O–H"}, {"frequency_cm-1": 3391, "symmetry": "Ag", "relative_intensity": null, "raman_active": true, "kinetic_energy": "H 94%", "motion": "stretches O–H"}, {"frequency_cm-1": 3395, "symmetry": "Bu (⊥ b)", "relative_intensity": 6, "raman_active": false, "kinetic_energy": "H 94%", "motion": "stretches O–H"}, {"frequency_cm-1": 3398, "symmetry": "Au (∥ b)", "relative_intensity": 52, "raman_active": false, "kinetic_energy": "H 94%", "motion": "stretches O–H"}, {"frequency_cm-1": 3428, "symmetry": "Bg", "relative_intensity": null, "raman_active": true, "kinetic_energy": "H 95%", "motion": "stretches O–H"}, {"frequency_cm-1": 3430, "symmetry": "Bu (⊥ b)", "relative_intensity": 55, "raman_active": false, "kinetic_energy": "H 95%", "motion": "stretches O–H"}, {"frequency_cm-1": 3439, "symmetry": "Au (∥ b)", "relative_intensity": 23, "raman_active": false, "kinetic_energy": "H 93%", "motion": "stretches O–H"}, {"frequency_cm-1": 3439, "symmetry": "Ag", "relative_intensity": null, "raman_active": true, "kinetic_energy": "H 95%", "motion": "stretches O–H"}, {"frequency_cm-1": 3452, "symmetry": "Bg", "relative_intensity": null, "raman_active": true, "kinetic_energy": "H 93%", "motion": "stretches O–H antisymmetrically"}, {"frequency_cm-1": 3501, "symmetry": "Bu (⊥ b)", "relative_intensity": 65, "raman_active": false, "kinetic_energy": "H 93%", "motion": "stretches O–H"}, {"frequency_cm-1": 3503, "symmetry": "Ag", "relative_intensity": null, "raman_active": true, "kinetic_energy": "H 94%", "motion": "stretches O–H"}, {"frequency_cm-1": 3504, "symmetry": "Au (∥ b)", "relative_intensity": 0, "raman_active": false, "kinetic_energy": "H 93%", "motion": "stretches O–H"}, {"frequency_cm-1": 3508, "symmetry": "Bg", "relative_intensity": null, "raman_active": true, "kinetic_energy": "H 94%", "motion": "stretches O–H"}]}, "ground_state": {"method": "r²SCAN+U", "program": "dft", "energy_above_hull_meV_per_atom": 0, "magnetic_order": "ferromagnetic", "kind_of_order_is_decided_in_this_method": false}, "notes_on_the_results": {"notes": ["The Born charges, as means over directions and each element's atoms, are 1.68 for Tl, 2.21 for Fe, 0.64 for H, 3.49 for S and −1.44 for O. A line's dipole needn't follow from the mean Born charges, since their principal values run from 0.24 to 1.41 for H and from −2.75 to −0.89 for O.", "The remaining notes are on the crystal's structure and ground state.", "The magnetic order is undecided, since the lowest states are too close to rank with confidence.", "The ground state's band edges weren't searched for again with spin–orbit coupling, so its gap with that may be too wide."]}, "run_times": {"this_property": ["r²SCAN+U finite-difference Γ-point phonons with their ground state (62 atoms, 12 k-points, spin-polarised): 74 min on 16 vCPUs (Intel Xeon).", "r²SCAN+U single point with Berry-phase polarisation, 94 runs (62 atoms, 24 k-points, spin-polarised): 44 s to 2.5 min each on 16 vCPUs, summing to 2.3 h.", "HSE06 single point (62 atoms, 6 k-points, spin-polarised): 14 min on 16 vCPUs (Intel Xeon).", "HSE06 DFPT permittivity and Born charges with their ground state (62 atoms, 6 k-points, further k-points of its own for the field's response, spin-polarised): 12 min on 32 vCPUs (Intel Xeon).", "Together these used 66 vCPU-hours."]}}